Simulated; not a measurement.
{"formula": "CsRbRu2O8", "space_group": "C2/m", "property": "magnetic ground state among collinear orders", "method": {"name": "r²SCAN", "program": "dft", "known_error": "On insulators without a U in our tests, it told rightly whether a magnet has a net moment or is an antiferromagnet in 124 of 135, missed measured ordered moments by 0.4 μB on average, and gave an order to 9 of 22 that really have none. Its competing phases and elements may have used any of our builds. Put on one zero, their energies agreed within 0.13 meV per atom in nine of ten, but about one magnetic run in fifty ended in another state."}, "notes": ["The moments are spins alone, and a site's is that within a sphere whose radius is about 0.4 of its atom's shortest bond. That holds only a third to three quarters of a 4d or 5d ion's spin.", "A label such as O1 counts that element's sites, in the structure's order."], "caution": "Some of these results are doubtful; see the notes after them.", "structure": {"cell": {"a": 10.639, "b": 6.052, "c": 8.061, "beta": 115.69}, "sites": [["Cs", "2a", 0, 0, 0], ["Rb", "2d", 0, 0.5, 0.5], ["Ru", "4i", 0.2358, 0, 0.7112], ["O", "4i", 0.1476, 0, 0.4733], ["O", "4i", 0.4146, 0, 0.7918], ["O", "8j", 0.1911, 0.2372, 0.7911]], "relaxed_in": "r²SCAN", "starting_structure": "a calculated one from the Alexandria database"}, "values": {"magnetic_order": "antiferromagnetic", "kind_of_order_is_decided_in_this_method": true, "net_moment_μB_per_formula_unit": 0.0, "site_moments_μB": {"Ru": [0.37, -0.37], "O1": [0.1, -0.1], "O2": [0.1, -0.1], "O3": [0.09, -0.09]}, "list_of_orders": [{"order": "the ground state's order (spins opposed in 2/3 of the Ru–Ru pairs at 4.68 Å and none at 5.45 Å)", "energy_meV_per_magnetic_atom": -1.3}, {"order": "spins opposed in all of the Ru–Ru pairs at 4.68 Å and none at 5.45 Å", "energy_meV_per_magnetic_atom": -1.1}, {"order": "parallel spins", "energy_meV_per_magnetic_atom": 0}, {"order": "spins opposed in 1/3 of the Ru–Ru pairs at 4.68 Å and none at 5.45 Å", "energy_meV_per_magnetic_atom": 0.3}]}, "ground_state": {"method": "r²SCAN", "program": "dft", "energy_above_hull_meV_per_atom": 16}, "notes_on_the_results": {"notes": ["By their coarse meshes of k-points, the list's energies can be several meV off.", "Spins are opposed in all of the Ru–Ru pairs at 4.66 Å and in none at 4.69 Å.", "This is the lowest state found from 13 collinear starts. The list's distances and energies, per Ru, are from rougher runs with fewer k-points, on the structure relaxed from parallel spins. With the two compared states relaxed and with the full k-points, this state lies 1.6 meV per Ru below parallel spins. The list leaves out further states, from +0.3 up.", "Without a U, the gap in r²SCAN of a compound with moments on an open d shell can be several times too narrow.", "The ground state leaves out spin–orbit coupling, which is strong on Ru, and can change or remove the moments, and with them the order and any gap."]}}